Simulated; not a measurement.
{"formula": "HfPtAu", "space_group": "I4mm", "property": "Mössbauer parameters", "of": {"nucleus": "197Au"}, "method": {"name": "r²SCAN", "program": "dft", "known_error": "Those of linear gold(I) were 11 to 38% too small, and those of square-planar gold(III) up to 1.9 mm/s off, most of all where the measured one is near zero."}, "notes": ["Spin–orbit coupling is left out, which can move the gradients at and beside Hf, Pt and Au. In our tests it moved some heavy elements' by next to nothing, and Bi's in Bi₂Se₃ by over half.", "The line was fitted to shifts from −1.47 to +2.45 mm/s, so one outside that range may be further off."], "structure": {"cell": {"a": 3.496, "c": 8.687}, "sites": [["Hf", "2a", 0, 0, 0], ["Pt", "2a", 0, 0, 0.3478], ["Au", "2a", 0, 0, 0.6722]], "relaxed_in": "r²SCAN", "starting_structure": "a calculated one from the Open Quantum Materials Database"}, "values": {"sites": {"Au": {"isomer_shift_mm_per_s": null, "quadrupole_splitting_mm_per_s": -1.91, "Vzz_1e21_V_per_m2": -18.0, "asymmetry": 0, "Vzz_axis": "along c (along its bonds to Hf and Pt)"}}}, "ground_state": {"method": "r²SCAN", "program": "dft", "energy_above_hull_meV_per_atom": 6, "magnetic_order": "none"}, "notes_on_the_results": {"notes": ["The parameters are for atoms at rest. Velocities are for the γ ray of 77.3 keV. The splitting has the sign of eQVzz, for the ground level's tabulated quadrupole moment Q of +547 mb (Stone, IAEA, INDC(NDS)-0833, 2021).", "At Au the isomer shift comes out as +3.89 mm/s.", "By Löwdin's projections in the DFT code, Au's d orbitals hold 9.55 electrons, and dxy + dx²−y² − (dxz + dyz)/2 − dz² is +0.04, with z along the axis of Vzz. These counts move charge from anions to cations, so they compare only between sites with like neighbours, and to about 0.03 electron. A positive imbalance makes Vzz more positive, but uneven p orbitals, which aren't counted, often outweigh it.", "The isomer shift is against a source in Pt, from the density at the nucleus by a straight line that is fitted to the measured shifts of 12 sites. It misses those by nearly a fifth of their range, so the shift isn't given as a value.", "The remaining notes are on the crystal's structure and ground state.", "The crystal lies 6 meV per atom above another structure of this formula, one from OQMD in space group P4/nmm."]}, "run_times": {"this_property": ["r²SCAN single point with electric field gradients (3 atoms, 19,773 k-points): 73 s on 4 vCPUs (Intel Xeon).", "r²SCAN single point with electric field gradients on a coarser k-mesh as a check (3 atoms, 7,776 k-points): 70 s on 4 vCPUs (Intel Xeon).", "r²SCAN single point (3 atoms, 4,000 k-points): 32 s on 4 vCPUs (AMD EPYC).", "Together these used 12 vCPU-minutes."]}}